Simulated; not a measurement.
{"formula": "MgCo6P4", "space_group": "P-6m2", "property": "optical response and colour of a metal", "method": {"name": "r²SCAN", "program": "dft", "known_error": "In our tests on 21 metals, its reflectance near 633 nm missed the measured one by 4 percentage points in the median, but by 19 to 28 in copper, TiN and AuAl₂, and in an earlier test by 38 in VN."}, "notes": ["The spectrum is that of independent particles, without local fields or spin–orbit coupling. The free electrons' damping isn't calculated, but taken as 0.1 eV. The transitions between bands are smeared by 0.1 eV, and their lifetimes, which would smooth peaks and dips, are left out.", "A reflectance is a flat surface's at normal incidence, and the colour is that of its mirror reflection in daylight. They and ε are means over polarisations. The film is free-standing and has that mean ε, and the sunlight is AM1.5G. The sphere is far smaller than the wavelength, and a value for a range is a mean over photon energy.", "These are the figures of the magnetic order that is given, and can change much with that order. The plasma energy and colour can be far off if the moments are false.", "The lowest plasmon is taken as the first energy at which ε₁ rises through zero with an ε₂ under 2, or under 5 if that zero is sharp. The strongest peak of energy loss can lie far higher. Over 8 eV ε₁ often grazes zero, so the plasmon can be many eV wide, and another zero could have counted. Its energy hasn't been tested against measurement."], "caution": "The crystal's structure or ground state is in some doubt; see the notes after the results.", "values": {"unscreened_plasma_energy_of_free_electrons_eV": 2.34, "least_unscreened_plasma_energy_over_polarisations_eV": 2.1, "polarisation_of_plasmon_and_onset": "along c", "lowest_plasmon_eV": 21.55, "interband_onset_eV": null, "reflectance_percent": {"450 nm": 43, "550 nm": 50, "633 nm": 51, "650 nm": 51}, "permittivity_at_633_nm": {"ε1": 5.6, "ε2": 21}, "interband_ε2": {"0.5 eV": 31, "0.75 eV": 28, "1 eV": 31, "1.25 eV": 29, "1.5 eV": 24, "2 eV": 21, "3 eV": 14, "5 eV": 8.4}, "colour_CIELAB": {"L*": 76, "a*": 1, "b*": 6, "C*": 6}, "sunlight_absorbed_by_an_opaque_piece_percent": 49, "daylight_through_a_10_nm_film_percent": 25, "width_of_hyperbolic_range_eV": 0.0, "absorption_of_a_small_sphere_in_water_um2_per_um3": {"400 to 700 nm": 14, "700 to 1350 nm": 4.7}, "mean_interband_ε2_from_800_to_2500_nm": 29}, "structure": {"cell": {"a": 6.501, "c": 3.355}, "sites": [["Mg", "1a", 0, 0, 0], ["Co", "3j", 0.5353, 0.4647, 0], ["Co", "3k", 0.1995, 0.8005, 0.5], ["P", "1c", "1/3", "2/3", 0], ["P", "3k", 0.8148, 0.1852, 0.5]], "relaxed_in": "r²SCAN", "starting_structure": "a measured one from the Crystallography Open Database"}, "ground_state": {"method": "r²SCAN", "program": "dft", "energy_above_hull_meV_per_atom": 0, "magnetic_order": "ferromagnetic", "kind_of_order_is_decided_in_this_method": false}, "notes_on_the_results": {"notes": ["The DFT code found the electrons' ground state again for the spectrum, with its own PAW datasets, at the structure that an earlier build had relaxed. The spectrum's ε₁ includes, at each photon energy, the part from the empty bands above those that are summed, and from the atoms' cores where their datasets allow that.", "The free electrons' plasma energy is 2.34 eV (2.1 across c and 2.8 along c). The plasmon is given for light polarised along c, where the crystal conducts best. That polarisation's ε₁ first rises through zero at 0.71 eV, but with an ε₂ of 22 that is too damped to count as a plasmon. The lowest zero that is sharp, or has little loss, is the plasmon at 21.55 eV.", "For light polarised along c, the ε₂ of the transitions between bands is already over 1 at 0.3 eV, the lowest energy that is looked at, so no onset is given. A clear window, in which it stays under 1 just above the plasmon, is looked for only where the plasmon lies under 5 eV.", "At 633 nm, depending on the polarisation, it reflects 53% across c and 48% along c, a contrast of 4 points by the unrounded values.", "The absorption of a small sphere of it in water has no strong, clear peak between 0.5 and 5 eV, but rises to 55 μm² per μm³ by 5 eV. The sphere's plasmon needs ε₁ near −3.5 and a small ε₂.", "From 4.54 eV to 5.61 eV, ε₁ is negative for one polarisation and positive for another, and that is the widest of several such stretches. But to count as hyperbolic it has to be larger in size than ε₂ in both, and no such range is 0.05 eV wide. Within that stretch it comes nearest at 4.92 eV, where ε is −1.4 + 8.8i across c and 1.4 + 8.4i along c.", "The remaining notes are on the crystal's structure and ground state.", "The magnetic order is undecided, since the lowest states are too close to rank with confidence. DFT often gives a metal weak moments that the real one lacks, so this one's may not be real."]}, "run_times": {"this_property": ["r²SCAN single point with independent-particle optics (11 atoms, 960 k-points, 73 empty bands, k·p interpolation between the k-points, spin-polarised): 1.9 min on 16 vCPUs (Intel Xeon)."]}}